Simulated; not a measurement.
{"step": "SiHN(C(CH3)(NCH(CH3)2))(CH(CH3)2)* → SiN(C(CH3)(NCH(CH3)2))(CH(CH3)2)* + H*", "face": "Co(0001)", "about": "Part of a network of reactions for the thermal atomic layer deposition of Co on itself. The slab was cut from the crystal at rev-vdW-DF2's lattice (a = 2.478, c = 4.003 Å), and is 6.0 Å thick, with its lowest 50% of atoms held. It's a magnet in rev-vdW-DF2, with up to 1.7 μB on an atom, and the learned potentials that proposed its structures take no spin. In rev-vdW-DF2's tests of this slab with Cl, CO and an adatom, a finer k-mesh than the energies' moved an energy of adsorption by up to 0.02 eV (1.2%), a wider cell (where the site was the same) by 0.01 eV (0.7%), and more held layers by 0.02 eV (0.9%), where the percentages are of those energies' mean size. r²SCAN+rVV10 makes the clean slab a stronger magnet than rev-vdW-DF2 does (1.80 μB an atom against 1.67), and can stand apart on it: counted from CH₄ and H₂, it puts a C atom 0.67 eV higher, against at most 0.13 on the pure metals without spin.", "method": "Plane-wave PAW DFT in our DFT code. rev-vdW-DF2 made the structures and vibrations, from starts that learned potentials proposed, and r²SCAN+rVV10, optB88-vdW and RPBE are single points on those structures. optB88-vdW is close kin to rev-vdW-DF2, so their agreement shows little, and RPBE has no dispersion, so it binds large fragments too weakly. A star marks what is adsorbed. Each fragment is alone in its cell on a clean face, where a film that grows is crowded and rough. Energies are electronic, with no zero-point energy unless they say so. The slab is Co100, with its lowest 50 atoms held, in a cell of 1.33 nm² by 25 Å, with a dipole correction. Its k-mesh is 2×2 shifted for structures and 2×2 shifted for energies, which are extrapolated from a Gaussian smearing of 0.2 eV. Each energy had a search for lower electronic states. rev-vdW-DF2's also tested for a magnet, and the other methods have spin only where it found one. Wavenumbers are with the slab held still, so by the reduced mass the stretch of a bond to one of its atoms is too low, by up to about half where that atom is much the lighter. Reactants and products are each at their lowest found, and apart, from runs that aren't among those timed here. Atoms count as bonded within 1.22 times the sum of their covalent radii plus 0.1 Å, and hollows of different stacking aren't told apart.", "search": "The learned potential PET-MAD began 18 scans and 40 guesses with the bonds half made, and refined the lowest, which it also tried at 24 other places. Another learned potential climbed from 32 copies of the lowest tops. DFT tried 2 of the lowest paths, and a lower one may exist. Moves between sites and conformers are taken to be faster than the step. One calculator jumped between all these structures, which is the likely cause of any warning on its trajectory's energy.", "known_errors": ["Against 15 barriers of small molecules on Ru, Rh, Ir and NiAl, derived from measurements (three are those of functionals that match molecular beams, one of them RPBE), the mean absolute error was 0.41 eV (46% of the mean size) in rev-vdW-DF2, 0.50 (55%) in r²SCAN+rVV10, 0.35 (39%) in optB88-vdW and 0.16 (18%) in RPBE. On average rev-vdW-DF2 put the 7 from the gas 0.56 eV (77%) too low, the 5 splittings on the surface 0.29 eV (31%) too low and the 3 recombinations 0.28 eV (22%) too high. In rev-vdW-DF2, 29 differences between them of over 0.2 eV (0.87 on average) were 58% off, and 86% had the right sign. So rev-vdW-DF2 missed our pass mark (0.2 eV and 25%, with differences under 50% off and 85% right in sign). RPBE met it. Trends between faces are barely tested. No measured case had a halogen, a precursor or a large ligand, or was on Mo or a silicide.", "A random 162 steps were searched again on PET-MAD alone, about three times as hard and from another seed. In rev-vdW-DF2 its top was over 0.1 eV lower (about 14% of a typical barrier) in 24, and that much higher in 11. Only 10 of the lower ones were converged saddles that lead to the products, and those were at most 0.5 eV lower.", "As a test of the program alone, VASP made r²SCAN+rVV10 single points on the same structures for 1099 steps of smaller fragments without spin. Its barriers differed from our DFT code's by a mean 0.004 eV (0.6% of their mean size), and by at most 0.03."], "outcome": "The top is a saddle that was converged on DFT's forces, with a negative curvature along its mode. DFT relaxations from its two sides gave the structures before and after it. Those could stop at 0.05 eV/Å, so either may be a shelf and no true minimum.", "top_above_the_reactants_eV": {"rev-vdW-DF2": 0.5, "r²SCAN+rVV10": 0.71, "optB88-vdW": 0.62, "RPBE": 1.58, "range": "1.08 eV, 127% of their mean size (0.21 eV without RPBE)"}, "reaction_energy_eV": {"rev-vdW-DF2": -0.36, "r²SCAN+rVV10": -0.51, "optB88-vdW": -0.34, "RPBE": -0.36, "range": "0.17 eV, 43% of their mean size (0.17 eV without RPBE)", "signs": "agree"}, "rates": {"about": "By transition-state theory, at kT/h over the highest in free energy of the top and the two sides, with no tunnelling, diffusion or count of equivalent paths. Where two fragments meet, a constant is per site, and is to be multiplied by both coverages. The adsorbate's atoms vibrate harmonically on a rigid slab, with imaginary modes and those under 50 cm⁻¹ raised to that, which understates the entropy of what is loosely bound.", "°C": [200, 300, 400], "forward": {"rev-vdW-DF2_zero_point_change_to_the_top_eV": -0.15, "rev-vdW-DF2_prefactor_over_the_top_at_300_°C_per_s": "7.4e+11", "log10_rate_constant_per_s": {"rev-vdW-DF2": [8.1, 8.8, 9.3], "r²SCAN+rVV10": [5.9, 7.0, 7.8], "optB88-vdW": [6.8, 7.8, 8.4], "RPBE": [-3.4, -0.7, 1.3], "range": [11.5, 9.5, 8.0], "range_without_RPBE": [2.2, 1.8, 1.5]}}, "backward": {"rev-vdW-DF2_zero_point_change_to_the_top_eV": -0.14, "rev-vdW-DF2_prefactor_over_the_top_at_300_°C_per_s": "8.4e+11", "log10_rate_constant_per_s": {"rev-vdW-DF2": [4.2, 5.7, 6.7], "r²SCAN+rVV10": [0.4, 2.5, 3.9], "optB88-vdW": [3.1, 4.7, 5.9], "RPBE": [-7.3, -3.8, -1.4], "range": [11.5, 9.5, 8.1], "range_without_RPBE": [3.8, 3.2, 2.8]}}}, "in_rev-vdW-DF2": {"apart": {"SiHN(C(CH3)(NCH(CH3)2))(CH(CH3)2)*": "N to 1 Co; Si to 4 Co; H to 1 Co", "SiN(C(CH3)(NCH(CH3)2))(CH(CH3)2)*": "N to 1 Co; Si to 4 Co", "H*": "H to 3 Co"}, "along_the_path": {"before": {"eV_against_the_top_on_the_structures_mesh": -0.05, "parting_Si18–H19_Å": 1.65, "bonded": "C to 1 Co; N to 2 Co; N to 1 Co; Si to 3 Co; H to 1 Co"}, "top": {"eV_against_the_top_on_the_structures_mesh": 0.0, "parting_Si18–H19_Å": 1.92, "bonded": "C to 1 Co; N to 2 Co; N to 1 Co; Si to 3 Co; H to 1 Co"}, "after": {"eV_against_the_top_on_the_structures_mesh": -0.38, "parting_Si18–H19_Å": 2.88, "bonded": "C to 1 Co; N to 2 Co; N to 1 Co; Si to 3 Co; H to 3 Co"}}, "at_the_top": {"bonds_to_the_slab_Å": {"C5–Co(s)": [1.99], "N6–Co(s)": [2.0, 2.1], "N17–Co(s)": [2.1], "Si18–Co(s)": [2.19, 2.25, 2.44], "H19–Co(s)": [1.57]}, "own_bonds_Å": {"C1–C5": 1.53, "C5–N6": 1.44, "N6–C7": 1.51, "C7–C9": 1.53, "C7–C13": 1.52, "C5–N17": 1.52, "N17–Si18": 1.85, "N17–C20": 1.5, "C20–C22": 1.54, "C20–C26": 1.52}, "bader_charge_e": -0.43, "bader_charges_e": {"C1": 0.01, "C5": 0.44, "N6": -1.0, "C7": 0.31, "C9": 0.01, "C13": 0.01, "N17": -1.27, "Si18": 1.0, "C20": 0.31, "C22": 0.02, "C26": -0.0}, "work_function_eV": {"clean": 5.22, "with_it": 4.0}, "d_band_centre_of_the_bonded_atoms_when_clean_eV": -1.39, "moment_of_the_cell_μB": {"clean": 165.6, "with_it": 162.78}, "largest_move_of_a_slab_atom_Å": 0.17, "wavenumbers_cm-1": "528i 79 84 92 99 122 143 164 170 193 198 209 212 229 249 264 281 294 309 311 321 330 365 387 403 429 484 491 561 575 642 747 768 836 866 885 892 902 917 922 929 998 1036 1064 1088 1096 1101 1109 1142 1150 1277 1288 1296 1316 1332 1336 1343 1352 1364 1391 1405 1408 1412 1418 1421 1430 1435 1442 1454 1619 2773 2818 2901 2913 2943 2948 2952 2958 2968 2972 2978 3000 3003 3008 3012 3034 3050", "structure_Å": "C1 0.00 0.00 2.87; H2 0.36 -0.22 3.89; H3 -1.06 0.28 2.94; H4 0.55 0.88 2.51; C5 0.19 -1.18 1.92; N6 1.54 -1.64 1.72; C7 2.41 -1.76 2.96; H8 1.71 -1.90 3.80; C9 3.25 -0.52 3.25; H10 2.65 0.40 3.25; H11 4.04 -0.40 2.49; H12 3.73 -0.62 4.23; C13 3.30 -2.99 2.91; H14 2.74 -3.92 2.71; H15 3.85 -3.10 3.86; H16 4.09 -2.89 2.12; N17 -0.82 -2.30 2.10; Si18 -2.54 -1.73 1.73; H19 -3.45 -3.40 1.50; C20 -0.53 -3.31 3.18; H21 0.52 -3.61 3.03; C22 -0.72 -2.73 4.59; H23 -0.04 -1.90 4.82; H24 -0.54 -3.52 5.33; H25 -1.75 -2.38 4.72; C26 -1.39 -4.56 3.06; H27 -1.04 -5.31 3.79; H28 -1.31 -5.03 2.06; H29 -2.45 -4.36 3.26; Co(s) 0.02 -0.56 0.04; Co(s) 1.40 -2.78 0.08; Co(s) 2.48 -0.63 0.14; Co(s) -1.08 -2.75 0.08; Co(s) -3.65 -2.78 0.08; Co(s) -2.41 -0.47 -0.06"}}, "notes": ["Whatever has over nine atoms other than H is in a wider cell than the rest. Each energy is taken against its own cell's clean slab."], "doubts": ["Some of these results are doubtful; see the notes after them."], "notes_on_the_results": {"doubts": ["SiHN(C(CH3)(NCH(CH3)2))(CH(CH3)2)* changes the cell's moment by -2.0 μB in rev-vdW-DF2, but by +0.3 in r²SCAN+rVV10, so their magnetic states may differ.", "SiN(C(CH3)(NCH(CH3)2))(CH(CH3)2)* changes the cell's moment by -1.9 μB in rev-vdW-DF2, but by +0.8 in r²SCAN+rVV10, so their magnetic states may differ.", "The top changes the cell's moment by -2.8 μB in rev-vdW-DF2, but by +0.1 in r²SCAN+rVV10, so their magnetic states may differ."]}, "run_times": ["a search for a fragment's poses with the learned potential PET-MAD (129 atoms): 1,181 s on 16 vCPUs (AMD EPYC).", "a search for a step's saddles with the learned potential PET-MAD (129 atoms): 1,718 s on 16 vCPUs (AMD EPYC).", "rev-vdW-DF2 search for a saddle and its ends in our DFT code, with the learned potential PET-MAD choosing the steps, 2 runs (129 atoms): 2,713 to 2,995 s each on 16 vCPUs (AMD EPYC, Intel Xeon).", "rev-vdW-DF2 relaxation of a slab in our DFT code (100 atoms): 225 s on 16 vCPUs (AMD EPYC).", "rev-vdW-DF2 single point on a slab in our DFT code, with a search for lower electronic states, 3 runs (100 to 129 atoms): 443 to 685 s each on 16 vCPUs (AMD EPYC, Intel Xeon).", "r²SCAN+rVV10 single point on a slab in our DFT code, with a search for lower electronic states, 2 runs (100 to 129 atoms): 836 to 1,535 s each on 16 vCPUs (Intel Xeon).", "optB88-vdW single point on a slab in our DFT code, with a search for lower electronic states, 2 runs (100 to 129 atoms): 289 to 611 s each on 16 vCPUs (AMD EPYC, Intel Xeon).", "RPBE single point on a slab in our DFT code, with a search for lower electronic states, 2 runs (100 to 129 atoms): 297 to 299 s each on 16 vCPUs (AMD EPYC).", "searches for saddles and their ends with a learned potential, and not DFT (129 atoms): 25 s on one shared H100.", "rev-vdW-DF2 force constants of an adsorbate by finite differences in our DFT code, 5 runs (129 atoms): 1,832 to 5,137 s each on 16 vCPUs (AMD EPYC, Intel Xeon)."]}